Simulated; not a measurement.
{"formula": "K4Mn2O7", "space_group": "C2/m", "property": "Bader charges", "method": {"name": "r²SCAN+U (U = 1.7 eV on Mn), with Bader's analysis of the density", "program": "our DFT code", "known_error": "In our tests on over 100 crystals, our DFT code's and VASP's mean charges of an element differed by 0.01 e in the median, and by about 0.3 e at most, in perchlorates, where our DFT code's match a calculation with all the electrons."}, "notes": ["Sites are numbered by element in the order of the structure's list, and are given only where an element's atoms differ by 0.05 e or more.", "A Bader charge is not an oxidation state: in a salt it's usually smaller, and in an alloy it also counts how the atoms share the space.", "Our own script averages the atoms' charges, and gives any maximum of the density on a bond between two like atoms of a non-metal or metalloid to those atoms.", "The remaining notes are on the crystal's structure and ground state.", "In our tests on oxides, the gap in r²SCAN with a U missed measured ones by 0.5 eV on average, and was about as often too wide as too narrow.", "r²SCAN+U can choose the wrong magnetic order, or give one to a crystal that really has none."], "values": {"mean_charges_e": {"K": 0.87, "Mn": 1.96, "O": -1.06}, "charges_of_unlike_sites_e": {"O1": -1.13, "O2": -1.03, "O3": -1.05}, "mean_basin_volumes_Å3": {"K": 19.5, "Mn": 7.9, "O": 17.9}}, "structure": {"cell": {"a": 10.228, "b": 6.166, "c": 7.124, "beta": 103.01}, "sites": [["K", "2a", 0, 0, 0], ["K", "2c", 0, 0, 0.5], ["K", "4i", 0.3257, 0, 0.2947], ["Mn", "4i", 0.3635, 0, 0.7985], ["O", "2b", 0, 0.5, 0], ["O", "4i", 0.2169, 0, 0.8613], ["O", "8j", 0.1146, 0.2779, 0.324]], "relaxed_in": "r²SCAN+U (U = 1.7 eV on Mn)", "starting_structure": "a guess, made by putting other elements into another crystal's structure, and relaxing or resizing it with learned potentials"}, "ground_state": {"method": "r²SCAN+U", "program": "our DFT code", "energy_above_hull_meV_per_atom": 39, "magnetic_order": "antiferromagnetic"}, "run_times": {"this_property": ["Our DFT code, r²SCAN+U single point with Bader charges (13 atoms, 192 k-points, spin-polarised): 67 s on 16 vCPUs (Intel Xeon)."]}}